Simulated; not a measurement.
{"formula": "Rb6ZnFeO5", "space_group": "Cm", "property": "effective masses", "method": {"name": "r²SCAN+U without spin–orbit coupling or phonons, as the bare bands' conductivity masses, averaged over each edge's carriers at 300 K", "program": "The DFT code and BoltzTraP2 26.3.1"}, "notes": ["A carrier's mass is the harmonic mean over directions.", "The distance to the next band is the least at one k-point, among the states within 0.1 eV of the edge.", "The moments are held in their order, which a real crystal may have lost at 300 K. Another order, even of nearly the same energy, can halve or double a heavy mass.", "Values are capped at 50 mₑ. A heavier mass is only rough, and the interpolation's noise can make it far too light.", "These masses can depend strongly on the U, and with the same U two codes differed by a quarter in one of our tests. Real carriers in such a crystal may hop as small polarons, which are left out.", "The remaining notes are on the crystal's structure and ground state.", "In our tests on oxides, the gap in r²SCAN with a U missed measured ones by 0.5 eV on average, and was about as often too wide as too narrow.", "r²SCAN+U can choose the wrong magnetic order, or give one to a crystal that really has none."], "caution": "Some of these results are doubtful; see the notes after them.", "structure": {"cell": {"a": 7.136, "b": 11.894, "c": 6.908, "beta": 93.73}, "sites": [["Rb", "2a", 0, 0, 0], ["Rb", "2a", 0.2913, 0, 0.6476], ["Rb", "4b", 0.1298, 0.2613, 0.326], ["Rb", "4b", 0.1374, 0.2885, 0.8235], ["Zn", "2a", 0.4268, 0, 0.1547], ["Fe", "2a", 0.8293, 0, 0.52], ["O", "2a", 0.5859, 0, 0.3905], ["O", "4b", 0.338, 0.1368, 0.0498], ["O", "4b", 0.4421, 0.3652, 0.6005]], "relaxed_in": "r²SCAN+U (U = 2.5 eV on Fe)", "starting_structure": "a calculated one from the Open Quantum Materials Database"}, "values": {"electron_mass_mₑ": 0.52, "electron_masses_by_direction_mₑ": {"at 8° from [10−1]": 0.62, "across that direction": 0.48}, "electron_density_of_states_mass_mₑ": 0.51, "effective_density_of_conduction_states_at_300_K_per_cm3": 9.1e+18, "distance_to_the_next_conduction_band_of_its_spin_eV": 1.02, "hole_mass_mₑ": "over 50", "hole_masses_by_direction_mₑ": {"along a": 24, "along b": "over 50", "normal to the ab plane": "over 50"}, "hole_density_of_states_mass_mₑ": 15, "effective_density_of_valence_states_at_300_K_per_cm3": 1.5e+21, "distance_to_the_next_valence_band_of_its_spin_eV": 0.06}, "ground_state": {"method": "r²SCAN+U", "program": "dft", "energy_above_hull_meV_per_atom": 5, "magnetic_order": "antiferromagnetic"}, "notes_on_the_results": {"notes": ["Holes: 24.4 mₑ along a, 430 along b and 580 normal to the ab plane, with a harmonic mean of 67. Their density-of-states mass, with all bands and valleys, is 15.1 mₑ. At the edge's own wavevector, the next band of its spin lies 0.10 eV lower. Among the states within 0.1 eV of the edge, that vertical distance falls to about 0.06 eV.", "The magnetic cell is twice as large as the crystal's primitive cell. That folds the bands, so the next band can be the same one, brought from another wavevector."], "on_the_method": {"known_error": "We have no test on magnets or on bands as narrow as its holes', whose masses depend strongly on the functional and the U, and whose real carriers often hop as small polarons."}}, "run_times": {"this_property": ["r²SCAN+U single point with band energies, 5 runs (26 atoms, 80 k-points, spin-polarised): from 93 s (bands at 33 k-points) to 9.2 min (bands at 320 k-points) on 16 vCPUs, summing to 22 min.", "BoltzTraP2, band interpolation and Boltzmann transport (26 atoms, 8 bands, 259 irreducible k-points): 5 s on 4 vCPUs (AMD EPYC).", "Together these used 5.8 vCPU-hours."]}}